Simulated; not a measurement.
{"formula": "HgCr2Se4", "space_group": "Fd-3m", "property": "band gap", "method": {"name": "HSE06, without phonons or spin–orbit coupling", "program": "dft", "known_error": "In our tests on 44 magnetic insulators of 3d metals, HSE06 missed the measured gap, mostly an edge of absorption, by 0.7 eV on average, and was usually too wide."}, "notes": ["The least direct gap is taken within one spin.", "HSE06 can open a false gap in a magnetic chalcogenide, pnictide or intermetallic compound of V, Cr, Fe, Co or Ni that is really a metal, or make a real gap far too wide: in one of our tests three times the measured one.", "HSE06 with spin–orbit coupling isn't set up here for magnets.", "Spin–orbit coupling, which is left out, may change this gap.", "The remaining notes are on the crystal's structure and ground state.", "r²SCAN can give a metal moments that are too large, or that the real one lacks, and can choose the wrong order."], "caution": "The crystal's structure or ground state is in some doubt; see the notes after the results.", "structure": {"origin_choice": 2, "cell": {"a": 10.828}, "sites": [["Hg", "8a", 0.125, 0.125, 0.125], ["Cr", "16d", 0.5, 0.5, 0.5], ["Se", "32e", 0.2654, 0.2654, 0.2654]], "relaxed_in": "r²SCAN", "starting_structure": "a calculated one from the Materials Project"}, "values": {"band_gap_eV": 0.45, "gap_type": "between opposite spins", "valence_top_at": "Γ", "conduction_bottom_at": "Γ", "least_direct_gap_eV": 0.66, "least_direct_gap_at": "Γ", "band_gap_with_spin_orbit_eV": null}, "measured": ["The measured band gap is about 0.3 eV, in the ferromagnetic state, at 20 K, by angle-resolved photoemission, on a single crystal, taken here to be of the form with space group Fd-3m (Liang et al., Physical Review B, 2023).", "A measured gap includes the effects of vibrations and of spin–orbit coupling, which usually narrow it, and an optical one is lower again by the exciton's binding. Where the gap is indirect, a value that isn't said to be direct or indirect may be the lowest direct gap.", "Measured: band gap 0.27 eV (4.2 K, optical absorption edge at liquid helium temperature).", "Measured: band gap 0.3 eV (20 K, ARPES)."], "ground_state": {"method": "r²SCAN", "program": "dft", "energy_above_hull_meV_per_atom": 0, "band_gap_eV": 0.0, "band_gap_with_spin_orbit_eV": 0.0, "magnetic_order": "ferromagnetic"}, "notes_on_the_results": {"notes": ["The valence top is in the majority spin, and the conduction bottom in the other.", "The remaining notes are on the crystal's structure and ground state.", "The gap depends on the magnetic order: on the k-points of the final runs in r²SCAN, an order with opposed spins at +17.2 meV per Cr has a gap of about 0.7 eV, where the given order has none.", "The ground state's bands, in r²SCAN, touch or overlap only slightly, and that functional can close a real gap."]}, "run_times": {"this_property": ["HSE06 single point with band energies, 2 runs (14 atoms, 4×4×4 k-mesh, spin-polarised): 74 s (bands at 2 k-points) and 86 s (bands at 1 k-point) on 16 vCPUs (AMD EPYC).", "PBEsol+U single point, 6 runs (14 atoms, 2×2×2 k-mesh, spin-polarised): 8 to 74 s each on 4 vCPUs, summing to 4.1 min.", "PBEsol+U search for the lowest filling of the orbitals (14 atoms, 2×2×2 k-mesh, spin-polarised, light settings): 33 s on 4 vCPUs (AMD EPYC).", "HSE06 single point with band energies (14 atoms, 4×4×4 k-mesh, bands at 1 k-point, spin-polarised): 2.5 min on 32 vCPUs (AMD EPYC).", "Together these used 2.3 vCPU-hours."]}}